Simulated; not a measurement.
{"formula": "CaGa2As2", "space_group": "R-3m", "property": "point defect", "of": {"defect": "As vacancy"}, "method": {"name": "HSE06 supercell at one k-point, with the atoms held where r²SCAN left them after a search in PBEsol, and corrected for its size", "program": "VASP 6.6.1, with our DFT code for the band gap and the permittivities, and pydefect 0.10.1 for the correction", "known_error": "This sort of defect wasn't checked systematically, but donors' levels deeper than 0.1 eV were 0.3 eV from measured ones on average, and anion vacancies' 0.5 eV."}, "notes": ["Charges from +3 to −3 were calculated, in a supercell of 50 atoms whose images lie 10.3 Å apart. There, at one mean-value k-point, away from Γ, VASP relaxed 17 defect structures with PBEsol, and then, with r²SCAN, the best at each charge that the defect held. A relaxation stops, often at its first step in the second functional, once it is predicted to gain under 4 meV more in the first or 8 meV in the second, and that gain is counted. One that runs out of steps may have up to 50 meV left. The size correction (after Kumagai and Oba) uses a static permittivity of 16.5 to 19.5 by axis, from our DFT code's perturbation theory with r²SCAN. That functional gives this crystal a direct gap of only 0.23 eV, so the permittivity is a rough one, from a coarse k-mesh that avoids the points of high symmetry."], "caution": "Some of these results are doubtful; see the notes after them.", "structure": {"cell": {"a": 3.987, "c": 24.966}, "sites": [["Ca", "3a", 0, 0, 0], ["Ga", "6c", 0, 0, 0.4513], ["As", "6c", 0, 0, 0.2564]], "relaxed_in": "r²SCAN", "starting_structure": "a calculated one from the Materials Project"}, "values": {"host_band_gap_eV": 0.4}, "ground_state": {"method": "r²SCAN", "program": "our DFT code", "energy_above_hull_meV_per_atom": 0, "magnetic_order": "none"}, "notes_on_the_results": {"notes": ["VASP then ran HSE06 on three of the defect's structures and on the perfect cell, with the atoms held. Those are the states that were stable in r²SCAN or might become so, and the hybrid hasn't tested any other charge. The valence-band top is the perfect cell's highest level, moved by r²SCAN's step from its k-point to the true top, and the gap of 0.4 eV is HSE06's by our DFT code.", "As the Fermi level rises through the gap, the defect's charge seems to go from 0 to −1, then −3. (0/−1) is shallow: no deeper state of its hole was found, and a hydrogen-like model with a calculated band mass of 0.13 free-electron masses binds it by under 0.01 eV. (−1/−3) isn't settled: at a charge of −2, its hole might trap itself in so polar a crystal, and no distortion that would trap it was calculated. Whatever that state's energy, the charges −1 and −3 cross 0.24 eV above the valence-band top and 0.15 eV below the conduction-band bottom. The charge of −1 may not be stable at all, since the state at a charge of −2 may lie lower. No positive state was found to be stable in the gap.", "Counting from the valence-band top, the study from r²SCAN's energies, in the same gap, has (0/−1) shallow, under 0.01 eV from the valence-band top by a hydrogen-like model; (−1/−3) unsettled at 0.10 eV. Not all of that study's levels are settled.", "At a charge of −1, one Ga atom nearby moves 1.0 Å towards the site, and then has 3 Ga at 2.55 to 2.83 Å and 2 As at 2.89 to 2.92 Å. At a charge of −3, its 3 nearest Ga (at first 2.52 Å away) move about 0.65 Å inwards, and its 3 nearest Ca (at first 3.00 Å away) move about 0.05 Å inwards.", "With so narrow a gap in r²SCAN the bands are far from parabolic, so the band mass is rough, and so is a shallow level's depth. Only the nearest neighbours are listed, so longer bonds may be left out.", "Another form of this crystal is 2 meV per atom lower, so this one may be unstable to a distortion that this supercell can't hold.", "The remaining notes are on the crystal's structure and ground state.", "In r²SCAN, a gap as narrow as this crystal's is often half the real one, or less."]}, "run_times": {"this_property": ["Our DFT code, r²SCAN single point (5 atoms, 100 k-points): 5 s on 4 vCPUs (Intel Xeon 6975P-C).", "Our DFT code, HSE06 single point with band energies, 2 runs (5 atoms, 196 k-points, bands at 3 k-points): 32 to 47 s each on 16 vCPUs (AMD EPYC).", "Our DFT code, r²SCAN single point with band energies (5 atoms, 200 k-points, bands at 4 k-points): 8 s on 4 vCPUs (AMD EPYC 9R45).", "Our DFT code, r²SCAN DFPT permittivity and Born charges with their ground state (5 atoms, 100 k-points): 3.2 min on 4 vCPUs (Intel Xeon 6975P-C).", "Our DFT code, r²SCAN DFPT Γ-point phonons with their ground state (5 atoms, 100 k-points): 12 min on 4 vCPUs (AMD EPYC 7R32).", "pydefect, finite-size charge corrections, 20 runs: 2 to 3 s each on 4 vCPUs, summing to 51 s.", "Its runs, timed or not, include those on the perfect crystal, and the semilocal search for the defect's structures."]}}